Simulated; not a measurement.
{"formula": "Sc2Se2S", "space_group": "C2/m", "property": "point defect", "of": {"defect": "N on Se's site"}, "method": {"name": "r²SCAN supercell at one k-point, searched from several starting structures in PBEsol, corrected for its size, and set against HSE06's band edges", "program": "VASP 6.6.1, with our DFT code for the band edges and the permittivity, and pydefect 0.10.1 for the correction", "known_error": "Twenty-four acceptors' levels were 0.26 eV from measured ones on average, and mostly too deep; formation energies were 0.5 eV off for Schottky and Frenkel pairs, nearly all in halides, and a like calculation of neutral oxygen vacancies was 0.8 eV off."}, "notes": ["Charges from +1 to −1 were calculated, in a supercell of 50 atoms whose images lie 10.5 Å apart. There, at one mean-value k-point, away from Γ, VASP relaxed nine defect structures with PBEsol, and then, with r²SCAN, the best at each charge that the defect held. A relaxation stops, often at its first step in the second functional, once it is predicted to gain under 4 meV more in the first or 8 meV in the second, and that gain is counted. One that runs out of steps may have up to 50 meV left. The size correction (after Kumagai and Oba) uses a static permittivity of 21 to 25 by axis.", "N₂ is taken as no richer than at 1000 K and 1 bar, and all else is at 0 K.", "Only the nearest neighbours are listed, so longer bonds may be left out."], "caution": "Some of these results are doubtful; see the notes after them.", "structure": {"cell": {"a": 6.524, "b": 11.458, "c": 6.487, "beta": 107.19}, "sites": [["Sc", "2a", 0, 0, 0], ["Sc", "2d", 0, 0.5, 0.5], ["Sc", "4g", 0, 0.3376, 0], ["Se", "8j", 0.2422, 0.164, 0.252], ["S", "4i", 0.2746, 0, 0.7685]], "relaxed_in": "r²SCAN", "starting_structure": "a calculated one, made by putting other elements into a structure from the Materials Project or the Crystallography Open Database and relaxing it with the learned potential PET-OMat"}, "values": {"host_band_gap_eV": 1.53, "stable_charges": [0, -1], "transition_levels": [{"charges": "0/-1", "above_valence_band_eV": 0.01, "below_conduction_band_eV": 1.52, "kind": "shallow acceptor"}], "formation_energy_with_fermi_level_at_valence_band_top_eV": {"0": 2.25, "-1": 2.27}, "formation_energy_with_fermi_level_in_mid_gap_eV": 1.5, "growth_for_these_energies": {"favours_the_defect": "most", "chemical_potentials_from_elements_at_0_K_eV": {"N": -1.03, "Se": -1.06}, "in_equilibrium_with": ["the phases into which the crystal would decompose, in its place", "N₂ gas at 1000 K and 1 bar", "solid Sc₂Se₃ from the Materials Project", "solid ScN from the Materials Project"]}}, "ground_state": {"method": "r²SCAN", "program": "our DFT code", "energy_above_hull_meV_per_atom": 8, "magnetic_order": "none"}, "notes_on_the_results": {"notes": ["Aligned by the mean electrostatic potential, HSE06's valence-band top lies 0.23 eV below r²SCAN's, and its conduction-band bottom 0.28 eV above r²SCAN's, whose gap is 1.02 eV with the supercell's settings. Unless it is said below, a deep level stays put while those edges move, so its depth changes by that edge's shift.", "The level (0/−1) is shallow: no deeper state of its hole was found by a search that began in PBEsol, and a hydrogen-like model with a calculated band mass of 0.46 free-electron masses binds it by roughly 0.012 eV.", "At a charge of −1, it has 4 Sc at 2.11 to 2.24 Å, where Se had 4 Sc at 2.67 to 2.76 Å, and lies 0.6 Å off the site, and one Sc atom has moved 0.8 Å towards the defect's site.", "These energies put the crystal 8 meV per atom above its competing phases of other formulas, which is within the functional's error, so it is taken as level with them, which narrows the chemical potentials' range or fixes them.", "With the Fermi level at the valence-band top, the formation energy is 3.29 eV at a charge of +1. By these runs that charge is never stable, and in a larger cell the defect may not keep it.", "The remaining notes are on the crystal's structure and ground state.", "At its size, the gap in r²SCAN is typically 20 to 40% too narrow, by our tests, and can be under half the real one."]}, "run_times": {"this_property": ["Our DFT code, r²SCAN single point (10 atoms, 36 k-points): 5 s on 4 vCPUs (AMD EPYC 9R45).", "Our DFT code, HSE06 single point with band energies (10 atoms, 80 k-points, bands at 2 k-points): 2.6 min on 16 vCPUs (Intel Xeon).", "Our DFT code, r²SCAN single point with band energies (10 atoms, 100 k-points, bands at 4 k-points): 13 s on 4 vCPUs (Intel Xeon 6975P-C).", "Our DFT code, r²SCAN DFPT Γ-point phonons, permittivity and Born charges with their ground state (10 atoms, 80 k-points, further k-points of its own for the field's response): 3.5 min on 4 vCPUs (Intel Xeon Gold 6455B).", "pydefect, finite-size charge corrections, 9 runs: 2 to 5 s each on 4 vCPUs (AMD EPYC), summing to 31 s.", "Its runs, timed or not, include those on the perfect crystal, and any on an element, but not those behind its hull of competing phases."]}}